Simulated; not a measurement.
{"formula": "Ca2PdO4", "space_group": "Pbam", "property": "point defect", "of": {"defect": "interstitial Pd"}, "method": {"name": "HSE06 supercell at one k-point, with the atoms held where r²SCAN left them after a search in PBEsol, and corrected for its size", "program": "VASP 6.6.1, with our DFT code for the band gap and the permittivities, and pydefect 0.10.1 for the correction"}, "notes": ["Charges from +4 to −2 were calculated, in a supercell of 84 atoms whose images lie 11.0 Å apart. There, at one mean-value k-point, away from Γ, VASP relaxed 14 defect structures with PBEsol, and then, with r²SCAN, the best at each charge that the defect held. A relaxation stops, often at its first step in the second functional, once it is predicted to gain under 4 meV more in the first or 8 meV in the second, and that gain is counted. One that runs out of steps may have up to 50 meV left. The size correction (after Kumagai and Oba) uses a static permittivity of 11.3 to 13.7 by axis.", "Where Pd has a partly filled d or f shell, its levels are less sure, since its structures and spins come from semilocal functionals, and a hybrid too can misplace such a shell.", "Each charge's spin was chosen at a k-point that splits degenerate levels, and in PBEsol unless another came close there, so a higher one may be the true one. Only its likeliest places were calculated, so a lower one may have been missed. Only the nearest neighbours are listed, so longer bonds may be left out.", "In such a compound of Pd, HSE06's gap may be too wide as well as too narrow, and the levels' depths err with it."], "caution": "The crystal's structure or ground state is in some doubt; see the notes after the results.", "structure": {"cell": {"a": 5.756, "b": 9.422, "c": 3.204}, "sites": [["Ca", "4g", 0.0825, 0.3151, 0], ["Pd", "2b", 0, 0, 0.5], ["O", "4g", 0.213, 0.0488, 0], ["O", "4h", 0.1334, 0.8029, 0.5]], "relaxed_in": "r²SCAN", "starting_structure": "a calculated one from the Open Quantum Materials Database"}, "values": {"host_band_gap_eV": 2.44, "stable_charges": [2, 1, 0], "transition_levels": [{"charges": "+2/+1", "above_valence_band_eV": 0.62, "below_conduction_band_eV": 1.82}, {"charges": "+1/0", "above_valence_band_eV": 1.79, "below_conduction_band_eV": 0.65}]}, "ground_state": {"method": "r²SCAN", "program": "our DFT code", "energy_above_hull_meV_per_atom": 0, "magnetic_order": "none"}, "notes_on_the_results": {"notes": ["VASP then ran HSE06 on three of the defect's structures and on the perfect cell, with the atoms held. Those are the states that were stable in r²SCAN or might become so, with any other spin that lay lowest in PBEsol but that neither of the two could hold, and the hybrid hasn't tested any other charge. The valence-band top is the perfect cell's highest level, moved by r²SCAN's step from its k-point to the true top, and the gap of 2.4 eV is HSE06's by our DFT code.", "As the Fermi level rises through the gap, the defect's charge goes from +2 to +1, then 0. (+2/+1) lies 0.62 eV above the valence-band top and 1.82 eV below the conduction-band bottom. (+1/0) lies 1.79 eV above the valence-band top and 0.65 eV below the conduction-band bottom. No negative state was found to be stable in the gap.", "Counting from the valence-band top, the study from r²SCAN's energies, in the same gap, has (+2/+1) at 0.70 eV; (+1/0) at 1.47 eV.", "At a charge of +2, it has 4 O at 2.15 Å. At a charge of +1, with one unpaired electron and 59% of the atoms' spin on one Pd, it has 4 O at 2.22 Å and 4 Ca at 2.67 Å. At a charge of 0, it has 4 O at 2.24 Å and 4 Ca at 2.64 Å.", "The remaining notes are on the crystal's structure and ground state.", "In our tests on compounds of Rh, Ir, Pd, Pt or Au with oxygen or a halogen, so narrow a gap in r²SCAN was typically 45 to 65% narrower than HSE06's, which may itself be too wide."], "on_the_method": {"known_error": "This sort of defect wasn't checked systematically, but donors' levels deeper than 0.1 eV were 0.3 eV from measured ones on average, and anion vacancies' 0.5 eV."}}, "run_times": {"this_property": ["Our DFT code, r²SCAN single point (14 atoms, 60 k-points): 8 s on 4 vCPUs (AMD EPYC).", "Our DFT code, HSE06 single point with band energies (14 atoms, 135 k-points, bands at 3 k-points): 88 s on 16 vCPUs (AMD EPYC).", "Our DFT code, r²SCAN single point with band energies (14 atoms, 135 k-points, bands at 4 k-points): 10 s on 4 vCPUs (AMD EPYC).", "Our DFT code, r²SCAN DFPT Γ-point phonons, permittivity and Born charges with their ground state (14 atoms, 120 k-points, further k-points of its own for the field's response): 54 s on 16 vCPUs (AMD EPYC).", "pydefect, finite-size charge corrections, 15 runs: 2 s each on 4 vCPUs, summing to 30 s.", "Its runs, timed or not, include those on the perfect crystal, and the semilocal search for the defect's structures."]}}